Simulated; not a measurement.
{"formula": "Ba3Si4P6", "space_group": "P2_1/m", "property": "point defect", "of": {"defect": "O on P's site", "site": ["P", "4f", 0.2936, 0.0023, 0.1822]}, "method": {"name": "r²SCAN supercell at one k-point, searched from several starting structures in PBEsol, corrected for its size, and set against HSE06's band edges", "program": "VASP 6.6.1, with our DFT code for the band edges and the permittivity, and pydefect 0.10.1 for the correction", "known_error": "Twenty donors' levels were 0.15 eV from measured ones on average, but the seven deeper than 0.1 eV were 0.4 off and the worst 1.4; formation energies were 0.5 eV off for Schottky and Frenkel pairs, nearly all in halides, and a like calculation of neutral oxygen vacancies was 0.8 eV off."}, "notes": ["O₂ is taken as no richer than at 1000 K and 1 bar, and all else is at 0 K.", "Only the nearest neighbours are listed, so longer bonds may be left out."], "values": {"host_band_gap_eV": 1.08, "stable_charges": [1, 0], "transition_levels": [{"charges": "+1/0", "above_valence_band_eV": 1.07, "below_conduction_band_eV": 0.01, "kind": "shallow donor"}], "formation_energy_with_fermi_level_at_valence_band_top_eV": {"+1": 0.36, "0": 1.43, "-1": 3.03}, "formation_energy_with_fermi_level_in_mid_gap_eV": 0.9, "growth_for_these_energies": {"favours_the_defect": "most", "chemical_potentials_from_elements_at_0_K_eV": {"O": -4.73, "P": -0.76}, "in_equilibrium_with": ["solid BaSi₂P₂ (structure by analogy)", "solid BaSiO₃ from the Materials Project", "solid Ba₃Si₂P₄ (structure by analogy)"]}}, "structure": {"cell": {"a": 7.548, "b": 7.334, "c": 11.597, "beta": 99.36}, "sites": [["Ba", "2e", 0.0016, 0.25, 0.0062], ["Ba", "2e", 0.4124, 0.25, 0.6481], ["Ba", "2e", 0.9083, 0.25, 0.6371], ["Si", "2e", 0.3228, 0.25, 0.2974], ["Si", "2e", 0.8261, 0.25, 0.2974], ["Si", "4f", 0.4773, 0.5785, 0.9097], ["P", "2e", 0.1036, 0.25, 0.413], ["P", "2e", 0.6031, 0.25, 0.4133], ["P", "4f", 0.2024, 0.5022, 0.8178], ["P", "4f", 0.2936, 0.0023, 0.1822]], "relaxed_in": "r²SCAN", "starting_structure": "a measured one from the Crystallography Open Database"}, "ground_state": {"method": "r²SCAN", "program": "our DFT code", "energy_above_hull_meV_per_atom": 0, "magnetic_order": "none"}, "notes_on_the_results": {"notes": ["Charges from +1 to −1 were calculated, in a supercell of 52 atoms whose images lie 10.5 Å apart. There, at one mean-value k-point, away from Γ, VASP relaxed twelve defect structures with PBEsol, and then, with r²SCAN, the best at each charge that the defect held. A relaxation stops, often at its first step in the second functional, once it is predicted to gain under 4 meV more in the first or 8 meV in the second, and that gain is counted. One that runs out of steps may have up to 50 meV left. The size correction (after Kumagai and Oba) uses a static permittivity of 15 to 92 by axis. Of three sites it is on the one that is lowest at a charge of +1, by 0.07 and 0.70 eV in PBEsol. Its other charges were started only there, and on another site its levels may differ. Of the four sites that P has, only three were calculated.", "Aligned by the mean electrostatic potential, HSE06's valence-band top lies 0.29 eV below r²SCAN's, and its conduction-band bottom 0.14 eV above r²SCAN's, whose gap is 0.65 eV with the supercell's settings. Unless it is said below, a deep level stays put while those edges move, so its depth changes by that edge's shift.", "The level (+1/0) is shallow: no deeper state of its electron was found by a search that began in PBEsol, and a hydrogen-like model with a calculated band mass of 0.42 free-electron masses binds it by under 0.01 eV. No negative state was found to be stable in the gap (though the crossing (+1/−1) lies only 0.25 eV inside the conduction band).", "At a charge of +1, it has 2 Si at 1.74 Å, where P had 2 Si at 2.24 Å, and lies 0.6 Å off the site.", "At a charge of −1 it or the atoms near it can rearrange, but the best such structure that was found misses being stable by 0.52 eV where it comes nearest: it has 1 Si at 1.62 Å, where P had 2 Si at 2.24 Å (of which 1 Si is now 3.17 Å away), and lies 0.9 Å off the site, and one Si atom has moved 1.1 Å towards the defect's site.", "At a charge of −1 the extra electrons spread widely from each of the search's usual starting structures that settled in PBEsol, whose conduction band lies too low. So three distorted starting structures were relaxed again at a k-point where that band lies 0.72 eV higher. The lowest structure that kept those electrons localised was relaxed in r²SCAN at the usual k-point, and kept them there too.", "The remaining notes are on the crystal's structure and ground state.", "At its size, the gap in r²SCAN is typically 20 to 40% too narrow, by our tests, and can be under half the real one."]}, "run_times": {"this_property": ["Our DFT code, r²SCAN single point (26 atoms, 18 k-points): 10 s on 4 vCPUs (Intel Xeon 6975P-C).", "Our DFT code, HSE06 single point with band energies (26 atoms, 24 k-points, bands at 1 k-point): 2.7 min on 32 vCPUs (Intel Xeon).", "Our DFT code, r²SCAN single point with band energies (26 atoms, 32 k-points, bands at 4 k-points): 23 s on 4 vCPUs (Intel Xeon Platinum 8488C).", "Our DFT code, r²SCAN DFPT Γ-point phonons, permittivity and Born charges with their ground state (26 atoms, 60 k-points, further k-points of its own for the field's response): 5.7 min on 16 vCPUs (AMD EPYC).", "Our DFT code, r²SCAN DFPT Γ-point phonons with their ground state (26 atoms, 224 k-points): 13 s on one H100 GPU.", "pydefect, finite-size charge corrections, 12 runs: 2 to 3 s each on 4 vCPUs (AMD EPYC), summing to 31 s.", "Its runs, timed or not, include those on the perfect crystal, and any on an element, but not those behind its hull of competing phases."]}}